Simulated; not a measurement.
{"formula": "WCoP", "space_group": "P2_1/m", "property": "orbital make-up of the electronic states", "method": {"name": "r²SCAN, with Löwdin's projections of the states", "program": "our DFT code", "known_error": "In our tests on 61 crystals, our DFT code and VASP agreed within 0.05 eV on a centre and 1 point on a share nine times in ten, but another choice of orbitals often changes a share by 10 to 60% of itself, and typically moves a centre by 0.1 eV, or by 0.3 for an early metal's d and 0.7 for a metal's p."}, "notes": ["Our DFT code projects the states on free atoms' orbitals, made orthogonal by Löwdin's method, and our own script averages over energy, so counts and shares are approximate.", "A shell's centre is the mean energy of the middle 80% of its filled states, over all its element's atoms, and its marks are the means around their 10% and 90% points. Its count includes its share of the bonds, so a formally empty shell has one too.", "Energies are from the Fermi level, and states are counted down to −12 eV, or −17 for W 5d and P 3p. A shell may have gaps between its marks, so its centre is a mean and needn't be a level. Weight in a distant band can pull a mark far out, and the centre too.", "Densities of states are of both spins, and are converged to about 5%, except beside narrow peaks and in dips. Those at the Fermi level are averaged over about 0.1 eV, so beside a steep edge they take in its tail.", "The rest of the states lies in shells that aren't named, such as most elements' outer s, or in no orbital, as between the atoms. Most metals' empty p shells aren't projected on, so their neighbours' counts and shares take in part of that weight.", "These states are calculated without spin–orbit coupling, which would split W 5d.", "The remaining notes are on the crystal's structure and ground state.", "r²SCAN puts the magnetic metals Cr, Fe and Co too low in energy beside many of their compounds, so one that has been made can seem unstable, most of all where that element is among its competing phases."], "caution": "The crystal's structure or ground state is in some doubt; see the notes after the results.", "values": {"filled_shells": {"W 5d": {"electrons_per_atom": 5.3, "centre_eV": -3.48, "lower_mark_eV": -8.1, "upper_mark_eV": -0.5}, "Co 3d": {"electrons_per_atom": 7.9, "centre_eV": -2.53, "lower_mark_eV": -5.1, "upper_mark_eV": -0.9}, "P 3p": {"electrons_per_atom": 3.5, "centre_eV": -6.25, "lower_mark_eV": -8.3, "upper_mark_eV": -3.4}}, "states_at_the_fermi_level_per_eV_per_atom": 0.39, "mean_states_per_eV_per_atom_in_ranges_from_the_fermi_level": {"−1.5 to 0 eV": 0.74, "−0.3 to 0 eV": 0.57, "0 to 0.3 eV": 0.53, "0 to 1.5 eV": 0.57}, "shares_at_the_fermi_level_percent": {"Co 3d": 45, "W 5d": 44, "P 3p": 5, "the rest": 6}, "states_at_the_fermi_level_per_eV_per_atom_of_its_element": {"W 5d": 0.52, "Co 3d": 0.53, "P 3p": 0.057}}, "structure": {"cell": {"a": 5.792, "b": 3.759, "c": 9.912, "beta": 90.13}, "sites": [["W", "2e", 0.0324, 0.25, 0.2153], ["W", "2e", 0.5364, 0.25, 0.1158], ["W", "2e", 0.6465, 0.25, 0.4156], ["Co", "2e", 0.0164, 0.25, 0.5867], ["Co", "2e", 0.1391, 0.25, 0.9558], ["Co", "2e", 0.637, 0.25, 0.7104], ["P", "2e", 0.2412, 0.25, 0.415], ["P", "2e", 0.2712, 0.25, 0.7485], ["P", "2e", 0.7648, 0.25, 0.9183]], "relaxed_in": "r²SCAN", "starting_structure": "a calculated one from the Alexandria database"}, "ground_state": {"method": "r²SCAN", "program": "our DFT code", "energy_above_hull_meV_per_atom": 22, "magnetic_order": "none"}, "notes_on_the_results": {"notes": ["Within 1.5 eV of the Fermi level the density of states, per eV and atom and averaged over about 0.1 eV, is highest (1.18) at the lower end of that range. Within 1.5 eV of the Fermi level it is lowest (0.39) at the Fermi level.", "The remaining notes are on the crystal's structure and ground state.", "Another structure of this formula, one from the Materials Project in space group Pnma, lies 14 meV per atom below the crystal."]}, "run_times": {"this_property": ["Our DFT code, r²SCAN single point with density of states (18 atoms, 240 k-points, 1,512-point k-mesh for the density of states): 2.0 min on 16 vCPUs (Intel Xeon)."]}}